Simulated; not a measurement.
{"material": "amorphous SiO₂/largely crystalline HfO₂ with an oxide layer of Be, at 10.9×10¹⁴ cations/cm²", "family": "thinner and thicker dipole layers between amorphous silica and largely crystalline hafnia", "design": {"dopant": "Be", "codopant": null, "share": 50, "cations": 12}, "added_cations_1e14_per_cm2": {"Be": 10.88}, "method": "Learned potentials made this structure. NEP89 quenched the two films, and PET-MAD relaxed them, and then, with every mass set to 25 u, melted the middle of the stack at 5000 K, held it at 3200 K for 4.5 ps, cooled it to 1400 K in 9 ps and then to 100 K, and relaxed it. r²SCAN at 500 eV (PAW, Γ point, dipole correction) then relaxed it for up to 12 steps, towards 0.12 eV/Å. Atoms tagged 0 stayed where the potentials put them, and those tagged 2 moved as one body. The undoped stacks' and crystalline oxides' values were calculated beforehand in the DFT code, with the same PAW files. A threshold shift is the vacuum step of a blank, which is the same stack with a layer of HfO₂, less this stack's. The blank's layer has as many cations as this one. What HSE06 adds to the blank is taken from a blank with eight. No cell was tested for whether bonds still join the silica to the hafnia.", "check_against_measurements": "At this dose the method failed its check. With La, Al and Y, mean shifts from the blank were 0.37 V off, where predicting no shift gives 0.29, though the three came out in the measured order. From the stack with no layer, which wasn't the check's zero, they were 0.20 V off. The measured values were interpolated or scaled from other doses, and the other elements and quantities are unchecked at this one. No measured shift was compared for Be.", "limits": "There is no silicon channel, gate metal or fixed charge, and the layer was put at the interface by hand. The potentials have no explicit long-range electrostatics. PET-MAD's energies favour large dipoles more than r²SCAN's do, so it probably exaggerates differences between layers. The slab's free faces can set its gap. The melt's height is fixed by an assumed volume for each oxide, which the added thickness mostly repeats.", "note": "This is one small glass. Its step scatters from glass to glass by 0.6 to 1.2 V, depending on the layer, so only the mean of many is a prediction. A state's shares are as the DFT code divides it among the atoms, and another division would give other shares.", "zero_of_the_shifts": "The blank only adds HfO₂ to HfO₂, which should shift nothing, yet its vacuum step lies 0.41 ± 0.05 V from that of the stack with no layer, for an unknown cause. So the zero of these shifts is unsure by about that much, and those from the blank were mostly more negative than the measured ones. This layer's mean shift is negative from the blank and positive from the stack with no layer, so the calculation doesn't show which way it moves a threshold.", "threshold_shift_of_all_cells_V": {"mean": -0.054, "standard_error": 0.084, "cells": 128, "mean_from_the_stack_with_no_layer": 0.356}, "r2SCAN": {"vacuum_step_hafnia_less_silica_eV": -0.763, "slab_gap_eV": 4.248, "highest_filled_state_shares": {"Si": 0.0, "O": 0.96, "Hf": 0.04, "Be": 0.0}, "lowest_empty_state_shares": {"Si": 0.0, "O": 0.37, "Hf": 0.62, "Be": 0.01}, "threshold_shift_V": -0.9, "largest_force_left_eV_per_angstrom": 0.049, "dopants": {"Be": {"effective_coordination_number": 3.34, "oxygen_bond_angstrom": 1.595, "share_of_its_oxygens_on_Si": 0.4, "share_of_its_oxygens_on_Hf": 0.64}}, "Si_O_Si_bridges": 41, "oxygens_on_one_Si": 14, "O_O_bonds": 0}, "structure_from_the_learned_potentials": {"cell_angstrom": [10.5, 10.5, 28.0], "elements": "Si O O Si O O O O O O O O O O Si O O O O Si O Si O Si O O O Si O O Si O Si Si O O O O O Si O O Si Si Si Si Si O O O O O O Si Si O O O Si Si Si Si O O O O O O Si Si O O O O O Hf O O Hf Hf O O O Hf Hf O Hf O Hf O O Hf O O O O O O O O O O Hf Hf O Hf O Hf Hf Hf O O Hf O O O O O O O O Hf O O O O O O Hf O O Hf O Hf Hf O Hf O Hf Hf Hf O O O Be O Be Be O Be O Be Be Be O Be O Be O O O Be O O O O Be Be", "tags": "011000001100101101111111010100100110011011101011111001101100001100000110122221121212221222111222221221211121111121112211121121211222111122212122111111111111111111111111", "positions_angstrom": [[5.218, 5.362, 7.887], [0.909, 5.636, 11.373], [8.148, 3.728, 9.182], [4.324, 3.213, 5.998], [1.137, 1.319, 5.814], [6.629, 0.207, 6.016], [0.399, 10.289, 7.968], [4.559, 6.758, 7.328], [2.725, 4.682, 9.41], [2.877, 0.915, 12.329], [2.836, 3.386, 5.356], [2.194, 7.564, 6.544], [0.665, 7.939, 9.855], [7.838, 1.337, 8.134], [1.663, 3.487, 9.181], [9.266, 6.068, 9.927], [4.456, 1.588, 6.127], [9.198, 9.522, 9.743], [3.518, 5.839, 11.607], [9.701, 0.083, 10.887], [5.225, 5.496, 9.492], [4.324, 9.883, 9.286], [3.321, 0.452, 9.89], [5.873, 3.107, 11.813], [0.028, 6.51, 5.396], [9.111, 1.518, 10.469], [10.154, 7.907, 7.549], [10.434, 6.799, 10.789], [5.563, 3.87, 5.122], [4.366, 4.037, 7.421], [2.19, 0.975, 10.87], [4.326, 9.26, 6.176], [7.028, 4.199, 5.824], [9.356, 4.773, 8.965], [9.741, 7.492, 12.073], [3.38, 8.829, 8.54], [7.637, 2.713, 6.032], [5.164, 9.057, 10.38], [5.336, 2.185, 13.031], [1.472, 2.885, 6.093], [2.331, 4.101, 13.205], [5.818, 7.215, 12.248], [5.227, 8.655, 11.946], [0.607, 7.782, 6.226], [2.132, 5.516, 12.44], [0.201, 0.11, 6.347], [9.4, 8.62, 13.137], [4.519, 3.533, 11.027], [0.824, 0.117, 10.858], [6.54, 4.436, 12.558], [6.051, 9.89, 12.63], [1.792, 2.91, 7.684], [9.182, 0.542, 6.035], [3.998, 4.902, 10.377], [7.916, 2.171, 9.569], [9.522, 5.233, 7.445], [6.712, 2.262, 10.683], [1.875, 2.467, 10.402], [10.381, 8.952, 8.781], [7.81, 1.194, 6.532], [5.103, 0.162, 6.568], [3.623, 8.076, 7.115], [0.163, 3.96, 9.365], [7.566, 3.535, 15.329], [5.194, 0.178, 8.176], [0.514, 9.245, 5.512], [6.644, 5.122, 7.119], [0.252, 3.848, 5.62], [9.777, 5.136, 5.858], [0.392, 1.316, 15.61], [0.721, 5.977, 15.464], [8.309, 4.967, 5.136], [7.316, 1.162, 17.128], [5.448, 8.522, 21.053], [5.449, 5.803, 20.869], [1.951, 7.058, 22.45], [1.95, 5.804, 20.869], [10.482, 2.876, 15.584], [8.991, 5.456, 18.742], [5.446, 1.802, 22.442], [2.484, 8.396, 15.073], [3.696, 0.509, 22.807], [3.695, 10.04, 19.186], [7.197, 9.64, 21.339], [0.198, 4.395, 21.356], [1.945, 3.277, 21.06], [3.083, 2.345, 13.975], [7.194, 2.949, 22.876], [8.944, 1.802, 22.445], [8.947, 3.28, 21.064], [7.084, 4.454, 19.137], [3.596, 3.396, 17.669], [2.05, 4.782, 17.3], [7.196, 8.204, 22.872], [1.941, 0.554, 20.855], [8.951, 5.808, 20.875], [8.944, 0.555, 20.856], [1.949, 8.524, 21.052], [0.262, 4.651, 19.316], [0.195, 2.949, 22.878], [5.446, 0.551, 20.855], [5.447, 4.54, 17.059], [3.697, 4.392, 21.349], [1.857, 0.292, 18.697], [3.589, 6.073, 15.651], [5.735, 5.894, 18.727], [3.699, 8.206, 22.871], [1.712, 6.067, 18.802], [7.373, 7.135, 15.482], [9.538, 4.62, 15.679], [2.892, 7.524, 18.012], [3.827, 4.928, 19.173], [5.448, 7.056, 22.451], [10.402, 8.53, 14.45], [6.743, 0.308, 14.765], [5.296, 2.247, 18.244], [7.194, 0.507, 22.812], [3.701, 5.761, 22.824], [3.694, 8.82, 12.638], [3.581, 2.95, 15.73], [1.028, 0.517, 16.879], [3.698, 9.64, 21.335], [10.346, 7.064, 18.583], [6.01, 5.726, 14.583], [7.198, 5.761, 22.829], [5.7, 6.973, 16.954], [8.948, 8.527, 21.061], [0.106, 9.718, 19.197], [7.065, 3.128, 17.25], [5.448, 3.276, 21.057], [0.206, 5.761, 22.832], [1.944, 1.802, 22.443], [8.462, 6.04, 16.789], [5.569, 0.301, 18.556], [8.887, 8.622, 18.627], [4.28, 0.373, 14.347], [0.199, 9.642, 21.337], [0.193, 0.507, 22.812], [8.95, 7.059, 22.457], [3.933, 8.028, 16.425], [7.197, 4.394, 21.354], [2.452, 2.115, 18.559], [3.695, 2.95, 22.872], [0.202, 8.205, 22.871], [7.876, 0.717, 15.761], [9.305, 10.055, 12.371], [6.718, 9.369, 13.974], [5.038, 5.55, 15.858], [1.496, 1.252, 14.424], [2.904, 7.96, 13.659], [7.541, 7.045, 18.992], [5.693, 0.766, 13.563], [3.49, 10.28, 13.178], [9.62, 9.371, 15.599], [5.712, 8.557, 14.971], [2.149, 5.524, 15.955], [1.918, 6.84, 13.355], [5.952, 5.899, 12.951], [8.65, 8.712, 16.616], [7.205, 9.731, 19.174], [7.982, 8.433, 13.916], [7.203, 4.593, 14.2], [8.959, 3.764, 17.546], [4.828, 9.932, 16.884], [9.45, 0.428, 15.393], [8.446, 5.661, 14.294], [1.076, 7.355, 14.702], [5.328, 10.143, 15.411]]}, "structure_after_r2SCAN": {"cell_angstrom": [10.5, 10.5, 28.0], "elements": "Si O O Si O O O O O O O O O O Si O O O O Si O Si O Si O O O Si O O Si O Si Si O O O O O Si O O Si Si Si Si Si O O O O O O Si Si O O O Si Si Si Si O O O O O O Si Si O O O O O Hf O O Hf Hf O O O Hf Hf O Hf O Hf O O Hf O O O O O O O O O O Hf Hf O Hf O Hf Hf Hf O O Hf O O O O O O O O Hf O O O O O O Hf O O Hf O Hf Hf O Hf O Hf Hf Hf O O O Be O Be Be O Be O Be Be Be O Be O Be O O O Be O O O O Be Be", "tags": "011000001100101101111111010100100110011011101011111001101100001100000110122221121212221222111222221221211121111121112211121121211222111122212122111111111111111111111111", "positions_angstrom": [[5.218, 5.362, 7.887], [0.878, 5.716, 11.414], [8.158, 3.768, 9.142], [4.324, 3.213, 5.998], [1.137, 1.319, 5.814], [6.629, 0.207, 6.016], [0.399, 10.289, 7.968], [4.559, 6.758, 7.328], [2.73, 4.755, 9.376], [2.898, 1.055, 12.333], [2.836, 3.386, 5.356], [2.194, 7.564, 6.544], [0.669, 7.968, 9.863], [7.838, 1.337, 8.134], [1.677, 3.545, 9.165], [9.253, 6.114, 9.934], [4.456, 1.588, 6.127], [9.214, 9.561, 9.738], [3.495, 6.008, 11.535], [9.716, 0.161, 10.848], [5.242, 5.526, 9.484], [4.306, 9.907, 9.281], [3.3, 0.465, 9.89], [5.898, 3.273, 11.804], [0.028, 6.51, 5.396], [9.1, 1.582, 10.431], [10.154, 7.907, 7.549], [10.406, 6.86, 10.81], [5.563, 3.87, 5.122], [4.366, 4.037, 7.421], [2.209, 1.056, 10.878], [4.326, 9.26, 6.176], [7.028, 4.199, 5.824], [9.367, 4.815, 8.974], [9.709, 7.603, 12.065], [3.38, 8.829, 8.54], [7.637, 2.713, 6.032], [5.195, 9.147, 10.373], [5.392, 2.363, 13.037], [1.472, 2.885, 6.093], [2.385, 4.3, 13.217], [5.845, 7.381, 12.251], [5.26, 8.82, 11.953], [0.607, 7.782, 6.226], [2.148, 5.688, 12.43], [0.201, 0.11, 6.347], [9.398, 8.759, 13.114], [4.5, 3.661, 11.072], [0.835, 0.209, 10.848], [6.561, 4.611, 12.531], [6.077, 10.077, 12.61], [1.792, 2.91, 7.684], [9.182, 0.542, 6.035], [3.98, 5.003, 10.367], [7.898, 2.224, 9.546], [9.522, 5.233, 7.445], [6.7, 2.395, 10.663], [1.92, 2.542, 10.388], [10.381, 8.952, 8.781], [7.81, 1.194, 6.532], [5.103, 0.162, 6.568], [3.623, 8.076, 7.115], [0.184, 4.025, 9.376], [7.586, 3.776, 15.332], [5.194, 0.178, 8.176], [0.514, 9.245, 5.512], [6.644, 5.122, 7.119], [0.252, 3.848, 5.62], [9.777, 5.136, 5.858], [0.399, 1.574, 15.586], [0.752, 6.232, 15.447], [8.309, 4.967, 5.136], [7.352, 1.441, 17.101], [5.458, 8.872, 21.044], [5.459, 6.153, 20.859], [1.962, 7.407, 22.441], [1.96, 6.154, 20.859], [10.473, 3.127, 15.56], [9.006, 5.766, 18.735], [5.456, 2.152, 22.432], [2.492, 8.626, 15.015], [3.706, 0.859, 22.797], [3.703, 10.364, 19.173], [7.207, 9.99, 21.329], [0.208, 4.745, 21.347], [1.956, 3.627, 21.05], [3.131, 2.541, 13.978], [7.205, 3.299, 22.867], [8.955, 2.152, 22.435], [8.958, 3.63, 21.054], [7.1, 4.769, 19.132], [3.624, 3.688, 17.66], [2.084, 5.073, 17.288], [7.207, 8.554, 22.863], [1.952, 0.904, 20.846], [8.962, 6.158, 20.865], [8.955, 0.905, 20.846], [1.96, 8.874, 21.043], [0.28, 4.975, 19.302], [0.206, 3.299, 22.868], [5.456, 0.901, 20.845], [5.475, 4.815, 17.05], [3.708, 4.742, 21.339], [1.862, 0.613, 18.696], [3.618, 6.329, 15.618], [5.751, 6.194, 18.717], [3.71, 8.556, 22.862], [1.726, 6.368, 18.783], [7.379, 7.372, 15.486], [9.562, 4.883, 15.667], [2.896, 7.826, 17.968], [3.84, 5.237, 19.163], [5.459, 7.406, 22.442], [10.407, 8.732, 14.418], [6.78, 0.52, 14.748], [5.325, 2.54, 18.241], [7.205, 0.857, 22.802], [3.711, 6.11, 22.814], [3.736, 9.004, 12.638], [3.598, 3.184, 15.723], [1.049, 0.814, 16.866], [3.709, 9.99, 21.325], [10.358, 7.378, 18.554], [6.028, 5.925, 14.569], [7.209, 6.111, 22.819], [5.71, 7.235, 16.923], [8.959, 8.877, 21.051], [0.108, 10.042, 19.186], [7.098, 3.402, 17.252], [5.458, 3.626, 21.048], [0.216, 6.111, 22.822], [1.955, 2.152, 22.434], [8.494, 6.319, 16.771], [5.576, 0.598, 18.548], [8.899, 8.94, 18.615], [4.312, 0.578, 14.355], [0.21, 9.992, 21.327], [0.203, 0.857, 22.802], [8.961, 7.409, 22.448], [3.947, 8.297, 16.385], [7.208, 4.744, 21.344], [2.474, 2.43, 18.554], [3.706, 3.3, 22.863], [0.213, 8.555, 22.861], [7.906, 0.968, 15.742], [9.303, 10.18, 12.337], [6.74, 9.576, 13.967], [5.057, 5.798, 15.842], [1.51, 1.51, 14.406], [2.926, 8.142, 13.625], [7.549, 7.359, 18.962], [5.728, 0.952, 13.552], [3.521, 10.453, 13.205], [9.63, 9.612, 15.559], [5.722, 8.797, 14.957], [2.18, 5.781, 15.93], [1.931, 7.043, 13.301], [5.989, 6.07, 12.944], [8.654, 8.988, 16.587], [7.219, 10.052, 19.164], [7.982, 8.619, 13.897], [7.232, 4.818, 14.212], [8.987, 4.063, 17.545], [4.862, 10.186, 16.882], [9.475, 0.669, 15.355], [8.46, 5.894, 14.276], [1.098, 7.59, 14.671], [5.373, 10.375, 15.42]]}, "run_times": ["melt and quench of 2 cells with the learned potential PET-MAD, 64 runs (168 atoms): 2,757 to 4,748 s each on 4 vCPUs (AMD EPYC, Intel Xeon).", "r²SCAN relaxation, 128 runs (168 atoms): 110 to 756 s each on 16 vCPUs (AMD EPYC, Intel Xeon).", "HSE06 single point, 4 runs (168 atoms): 396 to 638 s each on 16 vCPUs (AMD EPYC, Intel Xeon)."]}